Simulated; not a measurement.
{"formula": "HfTeSe", "space_group": "P2_1/m", "property": "electric field gradients and quadrupole couplings", "method": {"name": "r²SCAN+rVV10", "program": "dft", "known_error": "In our tests on 74 crystals, 83 quadrupole couplings of various elements lay typically 10% from the measured ones, and within 25% four times in five, though small ones can be far off."}, "notes": ["The gradients are for atoms at rest. Vzz is the tensor's principal value of largest size. A coupling is the size of eQVzz/h, for the isotope's tabulated quadrupole moment Q (Stone, IAEA, INDC(NDS)-0833, 2021).", "Spin–orbit coupling is left out, which can move the gradients at and beside Hf and Te. In our tests it moved some heavy elements' by next to nothing, and Bi's in Bi₂Se₃ by over half."], "caution": "Some of these results are doubtful; see the notes after them.", "values": {"sites": {"Hf": {"Vzz_1e21_V_per_m2": -6.97, "asymmetry": 0.16, "Vzz_axis": "at 57° to its shortest bond (to Se)", "isotope": "177Hf", "quadrupole_coupling_size_MHz": 568, "highest_NQR_line_MHz": 121}, "Te": {"Vzz_1e21_V_per_m2": 3.55, "asymmetry": 0.61}, "Se": {"Vzz_1e21_V_per_m2": 1.05, "asymmetry": 0.23}}}, "structure": {"cell": {"a": 6.692, "b": 3.868, "c": 6.633, "beta": 91.86}, "sites": [["Hf", "2e", 0.2409, 0.25, 0.0043], ["Te", "2e", 0.592, 0.25, 0.2668], ["Se", "2e", 0.9085, 0.25, 0.7696]], "relaxed_in": "r²SCAN+rVV10", "starting_structure": "a calculated one from the Alexandria database"}, "ground_state": {"method": "r²SCAN+rVV10", "program": "dft", "energy_above_hull_meV_per_atom": 10, "magnetic_order": "none"}, "notes_on_the_results": {"notes": ["At Te and Se, a coarser mesh of k-points may change the gradient by up to a quarter, or by 0.04 × 10²¹ V/m² where it is small.", "The remaining notes are on the crystal's structure and ground state.", "The ground state's bands, in r²SCAN+rVV10, touch or overlap only slightly, and that functional can close a real gap.", "Spin–orbit coupling takes the ground state's density of states at the Fermi level from 0.02 to 0.04 per eV per atom."]}, "run_times": {"this_property": ["r²SCAN+rVV10 single point with electric field gradients, 2 runs (6 atoms): 19 s (1,078 k-points) and 39 s (2,268 k-points) on 16 vCPUs (Intel Xeon)."]}}